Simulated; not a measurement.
{"step": "cyclo[C(C(CH)(CH2))CCHC(CH2)CHCH]* + O* → cyclo[C(C(C)(CH2))CCHC(CH2)CHCH]* + OH*", "face": "Ru(10-15)", "about": "Part of a network of reactions for the thermal atomic layer deposition of Ru on itself. The slab was cut from the crystal at rev-vdW-DF2's lattice (a = 2.711, c = 4.276 Å), and is 7.2 Å thick, with its lowest 50% of atoms held. It has narrow (0001) terraces, between steps of both close-packed sorts. In rev-vdW-DF2's tests of this slab with Cl, CO and an adatom, a finer k-mesh than the energies' moved an energy of adsorption by up to 0.01 eV (0.6%), a wider cell (where the site was the same) by 0.01 eV (0.6%), and more held layers by 0.13 eV (7.0%), where the percentages are of those energies' mean size.", "method": "Plane-wave PAW DFT in our DFT code. rev-vdW-DF2 made the structures and vibrations, from starts that learned potentials proposed, and r²SCAN+rVV10, optB88-vdW and RPBE are single points on those structures. optB88-vdW is close kin to rev-vdW-DF2, so their agreement shows little, and RPBE has no dispersion, so it binds large fragments too weakly. A star marks what is adsorbed. Each fragment is alone in its cell on a clean face, where a film that grows is crowded and rough. Energies are electronic, with no zero-point energy unless they say so. The slab is Ru100, with its lowest 50 atoms held, in a cell of 1.69 nm² by 22.5 Å, with a dipole correction. Its k-mesh is 2×2 shifted for structures and 2×2 shifted for energies, which are extrapolated from a Gaussian smearing of 0.2 eV. Each energy had a search for lower electronic states. rev-vdW-DF2's also tested for a magnet, and the other methods have spin only where it found one. Wavenumbers are with the slab held still, so by the reduced mass the stretch of a bond to one of its atoms is too low, by up to about half where that atom is much the lighter. Reactants and products are each at their lowest found, and apart, from runs that aren't among those timed here. Atoms count as bonded within 1.22 times the sum of their covalent radii plus 0.1 Å, and hollows of different stacking aren't told apart.", "search": "The learned potential PET-MAD began 18 scans and 40 guesses with the bonds half made, and refined the lowest, which it also tried at 24 other places. Another learned potential climbed from 32 copies of the lowest tops. DFT tried 1 of the lowest paths, and a lower one may exist. Moves between sites and conformers are taken to be faster than the step. One calculator jumped between all these structures, which is the likely cause of any warning on its trajectory's energy.", "known_errors": ["Against 15 barriers of small molecules on Ru, Rh, Ir and NiAl, derived from measurements (three are those of functionals that match molecular beams, one of them RPBE), the mean absolute error was 0.41 eV (46% of the mean size) in rev-vdW-DF2, 0.50 (55%) in r²SCAN+rVV10, 0.35 (39%) in optB88-vdW and 0.16 (18%) in RPBE. On average rev-vdW-DF2 put the 7 from the gas 0.56 eV (77%) too low, the 5 splittings on the surface 0.29 eV (31%) too low and the 3 recombinations 0.28 eV (22%) too high. In rev-vdW-DF2, 29 differences between them of over 0.2 eV (0.87 on average) were 58% off, and 86% had the right sign. So rev-vdW-DF2 missed our pass mark (0.2 eV and 25%, with differences under 50% off and 85% right in sign). RPBE met it. Trends between faces are barely tested. No measured case had a halogen, a precursor or a large ligand, or was on Mo or a silicide.", "A random 162 steps were searched again on PET-MAD alone, about three times as hard and from another seed. In rev-vdW-DF2 its top was over 0.1 eV lower (about 14% of a typical barrier) in 24, and that much higher in 11. Only 10 of the lower ones were converged saddles that lead to the products, and those were at most 0.5 eV lower.", "As a test of the program alone, VASP made r²SCAN+rVV10 single points on the same structures for 1099 steps of smaller fragments without spin. Its barriers differed from our DFT code's by a mean 0.004 eV (0.6% of their mean size), and by at most 0.03."], "outcome": "The top is a saddle that was converged on DFT's forces, with a negative curvature along its mode. DFT relaxations from its two sides gave the structures before and after it. Those could stop at 0.05 eV/Å, so either may be a shelf and no true minimum.", "top_above_the_reactants_eV": {"rev-vdW-DF2": 1.56, "r²SCAN+rVV10": 1.65, "optB88-vdW": 1.61, "RPBE": 1.71, "range": "0.15 eV, 9% of their mean size (0.09 eV without RPBE)"}, "reaction_energy_eV": {"rev-vdW-DF2": 0.19, "r²SCAN+rVV10": 0.23, "optB88-vdW": 0.21, "RPBE": 0.11, "range": "0.12 eV, 65% of their mean size (0.04 eV without RPBE)", "signs": "agree"}, "rates": {"about": "By transition-state theory, at kT/h over the highest in free energy of the top and the two sides, with no tunnelling, diffusion or count of equivalent paths. Where two fragments meet, a constant is per site, and is to be multiplied by both coverages. The adsorbate's atoms vibrate harmonically on a rigid slab, with imaginary modes and those under 50 cm⁻¹ raised to that, which understates the entropy of what is loosely bound.", "°C": [200, 300, 400], "forward": {"rev-vdW-DF2_zero_point_change_to_the_top_eV": -0.15, "rev-vdW-DF2_prefactor_over_the_top_at_300_°C_per_s": "7.1e+12", "log10_rate_constant_per_s": {"rev-vdW-DF2": [-2.3, 0.4, 2.3], "r²SCAN+rVV10": [-3.2, -0.4, 1.6], "optB88-vdW": [-2.8, 0.0, 2.0], "RPBE": [-3.9, -0.9, 1.2], "range": [1.6, 1.3, 1.1], "range_without_RPBE": [0.9, 0.8, 0.7]}}, "backward": {"rev-vdW-DF2_zero_point_change_to_the_top_eV": -0.12, "rev-vdW-DF2_prefactor_over_the_top_at_300_°C_per_s": "2.6e+12", "log10_rate_constant_per_s": {"rev-vdW-DF2": [-0.9, 1.4, 3.1], "r²SCAN+rVV10": [-1.4, 1.0, 2.7], "optB88-vdW": [-1.2, 1.2, 2.9], "RPBE": [-3.4, -0.6, 1.3], "range": [2.5, 2.0, 1.8], "range_without_RPBE": [0.5, 0.4, 0.4]}}}, "in_rev-vdW-DF2": {"apart": {"cyclo[C(C(CH)(CH2))CCHC(CH2)CHCH]*": "C to 2 Ru (×2); C to 1 Ru (×7); C to 3 Ru", "O*": "O to 2 Ru", "cyclo[C(C(C)(CH2))CCHC(CH2)CHCH]*": "C to 3 Ru; C to 1 Ru (×8); C to 2 Ru", "OH*": "O to 2 Ru"}, "along_the_path": {"before": {"eV_against_the_top_on_the_structures_mesh": -0.83, "parting_C1–H2_Å": 1.11, "forming_H2–O19_Å": 2.48, "bonded": "C to 2 Ru (×2); C to 1 Ru (×7); C to 3 Ru; O to 2 Ru"}, "top": {"eV_against_the_top_on_the_structures_mesh": 0.0, "parting_C1–H2_Å": 1.4, "forming_H2–O19_Å": 1.27, "bonded": "C to 2 Ru (×4); C to 1 Ru (×6); O to 2 Ru"}, "after": {"eV_against_the_top_on_the_structures_mesh": -0.6, "parting_C1–H2_Å": 2.53, "forming_H2–O19_Å": 0.98, "bonded": "C to 2 Ru; C to 1 Ru (×8); C to 3 Ru; O to 2 Ru"}}, "at_the_top": {"bonds_to_the_slab_Å": {"C1–Ru(s)": [2.02, 2.05], "C3–Ru(s)": [2.38], "C4–Ru(s)": [2.2], "C7–Ru(s)": [2.38], "C8–Ru(s)": [2.04, 2.41], "C9–Ru(s)": [2.27], "C11–Ru(s)": [2.09], "C12–Ru(s)": [2.35, 2.39], "C15–Ru(s)": [2.46, 2.53], "C17–Ru(s)": [2.12], "O19–Ru(s)": [1.97, 2.08]}, "own_bonds_Å": {"C1–H2": 1.4, "C1–C3": 1.46, "C3–C4": 1.44, "C3–C7": 1.5, "C7–C8": 1.45, "C8–C9": 1.46, "C9–C11": 1.47, "C11–C12": 1.46, "C11–C15": 1.44, "C7–C17": 1.46, "C15–C17": 1.44}, "bader_charge_e": -2.01, "bader_charges_e": {"C1": -0.52, "C3": -0.06, "C4": -0.15, "C7": -0.1, "C8": -0.26, "C9": -0.13, "C11": -0.1, "C12": -0.23, "C15": -0.11, "C17": -0.13, "O19": -0.91}, "work_function_eV": {"clean": 4.87, "with_it": 4.44}, "d_band_centre_of_the_bonded_atoms_when_clean_eV": -1.44, "largest_move_of_a_slab_atom_Å": 0.15, "wavenumbers_cm-1": "1615i 109 152 218 230 280 292 295 301 314 320 340 372 422 448 467 494 516 551 577 596 603 629 638 678 715 734 774 799 840 883 893 954 958 962 1013 1044 1060 1124 1170 1191 1236 1245 1254 1271 1299 1354 1381 1398 1411 2881 2890 2984 3048 3055 3068 3081", "structure_Å": "C1 0.00 0.00 0.53; H2 -0.72 1.17 0.80; C3 -0.25 -1.39 0.89; C4 -1.49 -1.86 1.44; H5 -2.18 -1.09 1.82; H6 -1.46 -2.78 2.03; C7 0.93 -2.33 0.90; C8 0.83 -3.73 0.53; C9 1.92 -4.64 0.85; H10 1.64 -5.68 1.12; C11 3.13 -4.17 1.53; C12 4.26 -5.08 1.73; H13 4.98 -4.80 2.50; H14 3.97 -6.15 1.76; C15 3.20 -2.77 1.89; H16 3.99 -2.45 2.57; C17 2.08 -1.89 1.68; H18 1.95 -1.04 2.35; O19 -1.18 2.34 0.61; Ru(s) -0.44 -0.02 -1.48; Ru(s) 1.59 1.06 -0.14; Ru(s) -1.78 -2.26 -0.70; Ru(s) 0.89 -2.40 -1.47; Ru(s) -0.52 -4.64 -0.70; Ru(s) 2.16 -4.79 -1.41; Ru(s) 4.29 -3.65 -0.13; Ru(s) 5.50 -6.01 -0.09; Ru(s) 3.02 -1.23 -0.10; Ru(s) -1.76 2.37 -1.38; Ru(s) 0.27 3.43 -0.15"}}, "notes": ["Whatever has over nine atoms other than H is in a wider cell than the rest. Each energy is taken against its own cell's clean slab."], "run_times": ["a search for a fragment's poses with the learned potential PET-MAD (118 atoms): 889 s on 16 vCPUs (AMD EPYC).", "a search for a step's saddles with the learned potential PET-MAD (119 atoms): 1,858 s on 16 vCPUs (AMD EPYC).", "rev-vdW-DF2 search for a saddle and its ends in our DFT code, with the learned potential PET-MAD choosing the steps (119 atoms): 3,504 s on 16 vCPUs (Intel Xeon).", "rev-vdW-DF2 relaxation of a slab in our DFT code (100 atoms): 60 s on 16 vCPUs (AMD EPYC).", "rev-vdW-DF2 single point on a slab in our DFT code, with a search for lower electronic states, 3 runs (100 to 119 atoms): 82 to 747 s each on 16 vCPUs (AMD EPYC, Intel Xeon).", "r²SCAN+rVV10 single point on a slab in our DFT code, with a search for lower electronic states, 2 runs (100 to 119 atoms): 312 to 534 s each on 16 vCPUs (AMD EPYC, Intel Xeon).", "optB88-vdW single point on a slab in our DFT code, with a search for lower electronic states, 2 runs (100 to 119 atoms): 65 to 77 s each on 16 vCPUs (AMD EPYC).", "RPBE single point on a slab in our DFT code, with a search for lower electronic states, 2 runs (100 to 119 atoms): 55 to 125 s each on 16 vCPUs (AMD EPYC, Intel Xeon).", "searches for saddles and their ends with a learned potential, and not DFT (119 atoms): 22 s on one shared H100.", "rev-vdW-DF2 force constants of an adsorbate by finite differences in our DFT code, 4 runs (119 atoms): 1,357 to 3,630 s each on 16 vCPUs (Intel Xeon)."]}